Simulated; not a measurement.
{"formula": "YPtB4", "space_group": "I4/mmm", "property": "optical response and colour of a metal", "method": {"name": "r²SCAN", "program": "dft", "known_error": "In our tests on 21 metals, its reflectance near 633 nm missed the measured one by 4 percentage points in the median, but by 19 to 28 in copper, TiN and AuAl₂, and in an earlier test by 38 in VN."}, "notes": ["The spectrum is that of independent particles, without local fields or spin–orbit coupling. The free electrons' damping isn't calculated, but taken as 0.1 eV. The transitions between bands are smeared by 0.1 eV, and their lifetimes, which would smooth peaks and dips, are left out.", "A reflectance is a flat surface's at normal incidence, and the colour is that of its mirror reflection in daylight. They and ε are means over polarisations. The film is free-standing and has that mean ε, and the sunlight is AM1.5G. The sphere is far smaller than the wavelength, and a value for a range is a mean over photon energy.", "The lowest plasmon is taken as the first energy at which ε₁ rises through zero with an ε₂ under 2, or under 5 if that zero is sharp. The strongest peak of energy loss can lie far higher. Over 8 eV ε₁ often grazes zero, so the plasmon can be many eV wide, and another zero could have counted. Its energy hasn't been tested against measurement."], "structure": {"cell": {"a": 7.868, "c": 8.599}, "sites": [["Y", "4d", 0, 0.5, 0.25], ["Y", "4e", 0, 0, 0.2946], ["Pt", "8i", 0.2417, 0, 0], ["B", "16l", 0.2366, 0.3931, 0], ["B", "16m", 0.2399, 0.2399, 0.1533]], "relaxed_in": "r²SCAN", "starting_structure": "a guess, made by putting other elements into another crystal's structure, and relaxing or resizing it with learned potentials"}, "values": {"unscreened_plasma_energy_of_free_electrons_eV": 2.73, "least_unscreened_plasma_energy_over_polarisations_eV": 2.55, "polarisation_of_plasmon_and_onset": "along c", "lowest_plasmon_eV": 19.35, "interband_onset_eV": null, "reflectance_percent": {"450 nm": 38, "550 nm": 47, "633 nm": 47, "650 nm": 48}, "permittivity_at_633_nm": {"ε1": 3.2, "ε2": 16}, "interband_ε2": {"0.5 eV": 41, "0.75 eV": 28, "1 eV": 27, "1.25 eV": 21, "1.5 eV": 18, "2 eV": 15, "3 eV": 10, "5 eV": 8.5}, "colour_CIELAB": {"L*": 73, "a*": -1, "b*": 8, "C*": 8}, "sunlight_absorbed_by_an_opaque_piece_percent": 51, "daylight_through_a_10_nm_film_percent": 31, "width_of_hyperbolic_range_eV": 0.0, "absorption_of_a_small_sphere_in_water_um2_per_um3": {"400 to 700 nm": 16, "700 to 1350 nm": 6.2}, "mean_interband_ε2_from_800_to_2500_nm": 26}, "ground_state": {"method": "r²SCAN", "program": "dft", "energy_above_hull_meV_per_atom": 0, "magnetic_order": "none"}, "notes_on_the_results": {"notes": ["The free electrons' plasma energy is 2.73 eV (2.5 across c and 3.0 along c). The plasmon is given for light polarised along c, where the crystal conducts best. That polarisation's ε₁ first rises through zero at 0.75 eV, but with an ε₂ of 24 that is too damped to count as a plasmon. The lowest zero that is sharp, or has little loss, is the plasmon at 19.35 eV.", "For light polarised along c, the ε₂ of the transitions between bands is already over 1 at 0.3 eV, the lowest energy that is looked at, so no onset is given. A clear window, in which it stays under 1 just above the plasmon, is looked for only where the plasmon lies under 5 eV.", "At 633 nm, depending on the polarisation, it reflects 49% across c and 43% along c, a contrast of 6 points.", "The absorption of a small sphere of it in water has no strong, clear peak between 0.5 and 5 eV, but rises to 39 μm² per μm³ by 5 eV. The sphere's plasmon needs ε₁ near −3.5 and a small ε₂.", "From 7.87 eV to 8 eV, the highest that is looked at, ε₁ is negative for one polarisation and positive for another, and that is the widest of several such stretches. But to count as hyperbolic it has to be larger in size than ε₂ in both, and no such range is 0.05 eV wide. Within that stretch it comes nearest at 7.99 eV, where ε is −0.09 + 6.2i across c and 0.52 + 5.3i along c."]}, "run_times": {"this_property": ["r²SCAN single point with independent-particle optics (24 atoms, 6×6×6 k-mesh, 211 bands, k·p interpolation between the k-points): 2.3 min on 4 vCPUs (AMD EPYC)."]}}